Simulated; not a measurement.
{"formula": "TiFePt14", "space_group": "P4/mmm", "property": "relaxed structure and formation energy", "method": {"name": "r²SCAN", "program": "our DFT code", "known_error": "On magnetic metals in our tests, it missed measured formation enthalpies by 0.08 eV per atom and volumes by 2% on average. Its competing phases and elements may have used any of our builds. Put on one zero, their energies agreed within 0.13 meV per atom in nine of ten, but about one magnetic run in fifty ended in another state."}, "notes": ["A learned potential took the relaxation's first steps, and DFT finished it. No distortion of lower symmetry was looked for, except any that an order of spins or orbitals brings, so the crystal may be unstable against one.", "The values with spin–orbit coupling rest on a further run, with no atom moved and the spins started along c. All the others leave it out. In our tests on six compounds, our DFT code and VASP differed by 0.01 eV per atom on average in the coupling's effect on the formation energy.", "The hull is built from a list of measured and predicted phases of these elements, in the same method. Most of those were relaxed by a learned potential and then loosely by DFT, which in a few left the potential's cell as it was.", "In our tests the cohesive energies of 22 transition metals missed by 0.4 eV per atom on average, and a compound carries its elements' errors in proportion.", "The states at the Fermi level are averaged over about 0.1 eV.", "A label such as Pt1 counts that element's sites, in the structure's order.", "The formation energy is relative to ω-Ti (lower in r²SCAN than its usual form), ferromagnetic bcc Fe and fcc Pt.", "Our list of phases has no other structure of this formula, so none was compared.", "r²SCAN puts the magnetic metals Cr, Fe and Co too low in energy beside many of their compounds, so one that has been made can seem unstable, most of all where that element is among its competing phases. In our tests, the formation energies of CoSb, Co₂P, Zr₂Co, HfCo₂, FeGe, FeSi and Cr₃Si lay about 0.1 to 0.2 eV per atom above measured ones, but those of Pt's alloys with Cr or Fe (CrPt₃, FePt, FePt₃ and Fe₃Pt) lay about as far below.", "r²SCAN can give a metal moments that are too large, or that the real one lacks, and can choose the wrong order."], "caution": "Some of these results are doubtful; see the notes after them.", "values": {"formation_energy_eV_per_atom": -0.325, "energy_above_hull_meV_per_atom": 37, "cohesive_energy_eV_per_atom": 5.88, "band_gap_eV": 0.0, "states_at_fermi_level_per_eV_per_atom": 1.01, "unenhanced_sommerfeld_coefficient_mJ_per_K2_per_mol_of_atoms": 2.39, "density_g_per_cm3": 19.51, "volume_Å3_per_atom": 15.08, "magnetic_order": "ferromagnetic", "kind_of_order_is_decided_in_this_method": false, "net_moment_μB_per_formula_unit": 5.57, "formation_energy_with_spin_orbit_eV_per_atom": -0.308, "band_gap_with_spin_orbit_eV": 0.0, "states_at_fermi_level_with_spin_orbit_per_eV_per_atom": 1.04, "dimensions_of_bonding": 3, "is_polar": false, "nearest_neighbours_Å": {"Fe–Pt": 2.73, "Pt–Pt": 2.73, "Ti–Pt": 2.73}, "neighbours": {"Ti": "12 Pt (8 at 2.73 and 4 at 2.77 Å) [cuboctahedron]", "Fe": "12 Pt (8 at 2.73 and 4 at 2.77 Å) [cuboctahedron]", "Pt1, Pt2 and Pt3": "12 Pt at 2.77 to 2.83 Å [cuboctahedron]", "Pt4": "8 Pt at 2.73 Å, 2 Ti at 2.77 Å and 2 Fe at 2.77 Å [cuboctahedron]", "Pt5": "1 Ti at 2.73 Å, 10 Pt at 2.73 to 2.83 Å and 1 Fe at 2.73 Å [cuboctahedron]"}, "shortest_distances_of_other_pairs_Å": {"Ti–Fe": 3.91}, "lowest_mixture_of_other_formulas": [{"formula": "TiPt8", "space_group": "I4/mmm", "share_of_atoms": 0.562, "formation_energy_eV_per_atom": -0.487, "structure_is_from": "the Materials Project"}, {"formula": "FePt5", "space_group": "Cmmm", "share_of_atoms": 0.25, "formation_energy_eV_per_atom": -0.225, "structure_is_from": "OQMD"}, {"formula": "FePt8", "space_group": "I4/mmm", "share_of_atoms": 0.188, "formation_energy_eV_per_atom": -0.168, "structure_is_from": "Alexandria"}], "energy_above_that_mixture_meV_per_atom": 37}, "structure": {"cell": {"a": 5.532, "c": 7.886}, "sites": [["Ti", "1a", 0, 0, 0], ["Fe", "1c", 0.5, 0.5, 0], ["Pt", "1b", 0, 0, 0.5], ["Pt", "1d", 0.5, 0.5, 0.5], ["Pt", "2e", 0, 0.5, 0.5], ["Pt", "2f", 0, 0.5, 0], ["Pt", "8r", 0.2499, 0.2499, 0.2411]], "relaxed_in": "r²SCAN", "before_relaxation": {"source": "a calculated one from the Alexandria database", "space_group": "P4/mmm", "cell": {"a": 5.61, "c": 7.84}, "sites": [["Ti", "1a", 0, 0, 0], ["Fe", "1c", 0.5, 0.5, 0], ["Pt", "1b", 0, 0, 0.5], ["Pt", "1d", 0.5, 0.5, 0.5], ["Pt", "2e", 0, 0.5, 0.5], ["Pt", "2f", 0, 0.5, 0], ["Pt", "8r", 0.2498, 0.2498, 0.2416]]}}, "notes_on_the_results": {"notes": ["Another state ties with parallel spins, which are shown by convention.", "The magnetic order is undecided, since the lowest states are too close to rank with confidence."]}, "run_times": {"relaxation_and_ground_state": ["The learned potential PET-OMat, first guess at the structure, which DFT may not use (16 atoms): 9 s on 4 vCPUs (AMD EPYC).", "Our DFT code, r²SCAN single point, 4 runs (16 atoms): from 20 s (245 k-points, light settings) to 52 s (200 k-points, spin-polarised, light settings) on 4 vCPUs (Intel Xeon), summing to 2.2 min.", "Our DFT code, r²SCAN single point, 11 runs (spin-polarised): from 9 s (16 atoms, 245 k-points, light settings) to 2.6 min (64 atoms, 48 k-points, light settings) on 16 vCPUs, summing to 8.9 min.", "Our DFT code, r²SCAN relaxation, 4 runs (spin-polarised, 4 steps): from 17 s (16 atoms, 150 k-points) to 2.1 min (32 atoms, 432 k-points) on 16 vCPUs, summing to 3.5 min.", "Our DFT code, r²SCAN single point with band energies (16 atoms, 864 k-points, bands at 100 k-points, spin-polarised): 1.8 min on 16 vCPUs (Intel Xeon).", "Our DFT code, r²SCAN single point with density of states (16 atoms, 72 k-points, 576-point k-mesh for the density of states, spin-polarised): 25 s on 16 vCPUs (Intel Xeon).", "Our DFT code, r²SCAN+SOC single point with density of states (16 atoms, 72 k-points, 576-point k-mesh for the density of states): 86 s on 16 vCPUs (Intel Xeon).", "Together these used 4.4 vCPU-hours."]}}